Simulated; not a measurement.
{"formula": "C13H16N2O4", "space_group": "P-1", "property": "Bader charges", "method": {"name": "r²SCAN+rVV10, with Bader's analysis of the density", "program": "our DFT code", "known_error": "In our tests on over 100 crystals, our DFT code's and VASP's mean charges of an element differed by 0.01 e in the median, and by about 0.3 e at most, in perchlorates, where our DFT code's match a calculation with all the electrons."}, "notes": ["Sites are numbered by element in the order of the structure's list, and are given only where an element's atoms differ by 0.05 e or more.", "A Bader charge is not an oxidation state: in a salt it's usually smaller, and in an alloy it also counts how the atoms share the space.", "Our own script averages the atoms' charges, and gives any maximum of the density on a bond between two like atoms of a non-metal or metalloid to those atoms."], "caution": "The crystal's structure or ground state is in some doubt; see the notes after the results.", "structure": {"cell": {"a": 5.623, "b": 7.129, "c": 16.394, "alpha": 80.56, "beta": 91.27, "gamma": 74.48}, "sites": [["C", "2i", 0.0102, 0.3086, 0.4079], ["C", "2i", 0.027, 0.4213, 0.2653], ["C", "2i", 0.0425, 0.8908, 0.8909], ["C", "2i", 0.0932, 0.8895, 0.2686], ["C", "2i", 0.0909, 0.5385, 0.1125], ["C", "2i", 0.1421, 0.9799, 0.7487], ["C", "2i", 0.1677, 0.329, 0.9024], ["C", "2i", 0.1823, 0.1726, 0.4776], ["C", "2i", 0.1893, 0.9759, 0.1277], ["C", "2i", 0.1822, 0.4161, 0.1938], ["C", "2i", 0.207, 0.87, 0.828], ["C", "2i", 0.2617, 0.8656, 0.207], ["C", "2i", 0.3872, 0.6687, 0.3712], ["H", "2i", 0.055, 0.5396, 0.5805], ["H", "2i", 0.0982, 0.802, 0.9521], ["H", "2i", 0.0906, 0.168, 0.5356], ["H", "2i", 0.152, 0.7424, 0.6045], ["H", "2i", 0.2027, 0.2275, 0.8583], ["H", "2i", 0.1927, 0.249, 0.9659], ["H", "2i", 0.2719, 0.9623, 0.7009], ["H", "2i", 0.242, 0.0232, 0.4638], ["H", "2i", 0.3017, 0.415, 0.8927], ["H", "2i", 0.3187, 0.9561, 0.0796], ["H", "2i", 0.3464, 0.2236, 0.4859], ["H", "2i", 0.3879, 0.6121, 0.4372], ["H", "2i", 0.4442, 0.7628, 0.2201], ["H", "2i", 0.4362, 0.5461, 0.3372], ["H", "2i", 0.4936, 0.6528, 0.9057], ["H", "2i", 0.5214, 0.7549, 0.3608], ["O", "2i", 0.1417, 0.7903, 0.3477], ["O", "2i", 0.1504, 0.31, 0.3355], ["O", "2i", 0.1893, 0.4852, 0.7373], ["O", "2i", 0.233, 0.5327, 0.0555], ["N", "2i", 0.4054, 0.292, 0.2098], ["N", "2i", 0.4399, 0.7346, 0.8472]], "relaxed_in": "r²SCAN+rVV10", "starting_structure": "a measured one from the Crystallography Open Database"}, "values": {"mean_charges_e": {"C": 0.37, "H": 0.08, "O": -1.19, "N": -0.7}, "charges_of_unlike_sites_e": {"C1": 0.46, "C2": 1.63, "C3": -0.04, "C4": 0.53, "C5": 0.96, "C6": 0.02, "C7": -0.04, "C8": -0.01, "C9": -0.02, "C10": 0.55, "C11": 0.36, "C12": -0.04, "C13": 0.45, "H1": 0.03, "H2": 0.1, "H3": 0.05, "H4": 0.04, "H5": 0.07, "H6": 0.03, "H7": 0.09, "H8": 0.02, "H9": 0.06, "H10": 0.04, "H11": 0.0, "H12": 0.02, "H13": 0.1, "H14": 0.08, "H15": 0.51, "H16": 0.05, "O1": -1.17, "O2": -1.14, "O3": -1.24, "O4": -1.2, "N1": -0.62, "N2": -0.77}, "mean_basin_volumes_Å3": {"C": 8.9, "H": 6.5, "O": 15.2, "N": 12.3}}, "ground_state": {"method": "r²SCAN+rVV10", "program": "our DFT code", "energy_above_hull_meV_per_atom": 232, "magnetic_order": "none"}, "notes_on_the_results": {"notes": ["The basins leave out 2% of the cell, where the density is under 0.001 electrons per bohr³.", "The remaining notes are on the crystal's structure and ground state.", "Its volume ends 9% smaller than in the measured structure from which it began. The calculation leaves out thermal and zero-point expansion.", "In our tests on crystals of molecules, so narrow a gap in r²SCAN+rVV10 was typically 25 to 40% narrower than HSE06's, which may itself be too narrow."]}, "run_times": {"this_property": ["Our DFT code, r²SCAN+rVV10 single point with Bader charges (70 atoms, 64 k-points): 85 s on 16 vCPUs (Intel Xeon)."]}}